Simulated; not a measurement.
{"formula": "Y5Au2Sn", "space_group": "I4/mcm", "property": "electric field gradients and quadrupole couplings", "method": {"name": "r²SCAN", "program": "dft", "known_error": "These runs use's own PAW data, which differ from the ground state's."}, "notes": ["The gradients are for atoms at rest. Vzz is the tensor's principal value of largest size. A coupling is the size of eQVzz/h, for the isotope's tabulated quadrupole moment Q (Stone, IAEA, INDC(NDS)-0833, 2021). A site's number counts its element's sites in the structure's order.", "Spin–orbit coupling is left out, which can move the gradients at and beside Au and Sn. In our tests it moved some heavy elements' by next to nothing, and Bi's in Bi₂Se₃ by over half."], "caution": "Some of these results are doubtful; see the notes after them.", "values": {"sites": {"Y1": {"Vzz_1e21_V_per_m2": 3.24, "asymmetry": 0.0}, "Y2": {"Vzz_1e21_V_per_m2": -2.21, "asymmetry": 0.79}, "Au": {"Vzz_1e21_V_per_m2": 11.9, "asymmetry": 0.24, "Vzz_axis": "along c", "isotope": "197Au", "quadrupole_coupling_size_MHz": 158, "highest_NQR_line_MHz": 79.5}, "Sn": {"Vzz_1e21_V_per_m2": -5.35, "asymmetry": 0.0}}}, "structure": {"cell": {"a": 8.023, "c": 13.263}, "sites": [["Y", "4c", 0, 0, 0], ["Y", "16l", 0.1579, 0.6579, 0.1426], ["Au", "8h", 0.3647, 0.8647, 0], ["Sn", "4a", 0, 0, 0.25]], "relaxed_in": "r²SCAN", "starting_structure": "a calculated one from the Alexandria database"}, "ground_state": {"method": "r²SCAN", "program": "dft", "energy_above_hull_meV_per_atom": 27, "magnetic_order": "none", "kind_of_order_is_decided_in_this_method": false}, "notes_on_the_results": {"notes": ["By Löwdin's projections in the DFT code, Au's d orbitals hold 9.53 electrons, and dxy + dx²−y² − (dxz + dyz)/2 − dz² is −0.02, with z along the axis of Vzz. These counts move charge from anions to cations, so they compare only between sites with like neighbours, and to about 0.03 electron. A positive imbalance makes Vzz more positive, but uneven p orbitals, which aren't counted, often outweigh it.", "The gradient at Au is less sure than the known error says. Those of linear gold(I) were 11 to 38% too small, and those of square-planar gold(III) up to 1.9 mm/s off, most of all where the measured one is near zero.", "At Y1, Y2 and Sn, a coarser mesh of k-points may change the gradient by up to a quarter, or by 0.04 × 10²¹ V/m² where it is small."]}, "run_times": {"this_property": ["r²SCAN single point with electric field gradients (16 atoms, 432 k-points): 72 s on 4 vCPUs (Intel Xeon).", "r²SCAN single point with electric field gradients on a coarser k-mesh as a check (16 atoms, 200 k-points): 54 s on 4 vCPUs (Intel Xeon).", "r²SCAN single point (16 atoms, 200 k-points): 53 s on 4 vCPUs (Intel Xeon).", "Together these used 12 vCPU-minutes."]}}